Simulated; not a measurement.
{"material": "amorphous Mo₇₀Ni₃₀", "family": "amorphous metals", "design": {"base": "Mo", "second": "Ni", "second_percent": 30, "third": null, "third_percent": 0, "fourth": null, "fourth_percent": 0}, "nominal_atomic_percent": {"Mo": 70.0, "Ni": 30.0}, "method": "The learned potential PET-MAD-S 1.6 cooled 6 melts of about 100 atoms (starting temperature 1900 to 2300 K) at 15 to 52 K/ps, with its pressure corrected to DFT's, to 45% of their starting temperature, and then to 300 K in a few ps. r²SCAN then relaxed each glass's atoms and volume at 0 K. So fast a quench leaves more disorder than a real glass has, and the composition may really crystallise or unmix. VASP then calculated the cells in r²SCAN at one k-point, without spin. A cell counts as relaxed if no force is over 0.15 eV/Å. For the moduli, our DFT code relaxed the atoms of each cell further, to a tolerance of 0.01 eV/Å, in r²SCAN at one k-point, at VASP's volume and with spin treated as in VASP. In the cells that gave moduli, atoms moved by up to 0.90 Å, so some of the moduli are of a slightly different structure from the other values'. Our DFT code then relaxed the atoms again under each of six strains, at ±1%. A cell gives no moduli if an atom then moves by over 0.15 Å. The cells that stay elastic may be stiffer than the others. One k-point is coarse for a metal, so a finer mesh could move the moduli either way. The moduli are Voigt's averages, an upper bound. Neighbours are counted within the mean of their solid-angle shells, and their means are over the atoms. The mean bond length averages each kind of bond's median. The formation energy is from the elements' crystals and molecules, whose runs had their own cutoff and k-meshes, with no correction.", "check_against_measurements": {"summary": "Against measurements on amorphous metals, this method's mean error, and its root-mean-square error in a change, were: density 3% high and 9% (31 cases); Young's modulus 9% low and 17% (58 cases, and 2 with no value). Over amorphous materials of all sorts, they were 1% high and 2% for 50 bond lengths, and 1% high and 13% for 53 coordination numbers. No formation energy or thermal conductivity was compared. Magnetisations were compared almost only for alloys rich in Fe, Co and Ni. The spins start parallel, so a dilute alloy can keep a moment here and really be no ferromagnet, as Co₄₅Y₅₅ did, with 0.12 T. Moduli for which DFT relaxed the atoms under strain, as here, weren't compared with measurements. In those that were, a learned potential proposed how the atoms shift, which relaxes them less fully, and so gives stiffer values. So this record's method is probably further below measured moduli, on average, than that comparison shows.", "properties": {"density": {"bar": "missed, with an error in a change of 9%, against a bar of 5.5% and 80% for predicting no change", "least_change_taken_as_resolved": "10%"}, "Young's modulus": {"bar": "unchecked", "least_change_taken_as_resolved": "22%"}}}, "density_g_per_cm3": {"mean": 9.833, "standard_error": 0.005, "cells": 6}, "youngs_modulus_gpa": {"mean": 146.767, "standard_error": 5.416, "cells": 5}, "mean_coordination": {"mean": 12.607, "standard_error": 0.051, "cells": 6}, "mean_bond_length_angstrom": {"mean": 2.753, "standard_error": 0.001, "cells": 6}, "formation_energy_ev_per_atom": {"mean": 0.214, "standard_error": 0.005, "cells": 6}, "reuss_lower_bound_on_youngs_modulus_gpa": 135.681, "neighbours": {"Mo": {"Mo": {"number": 9.329, "median_distance_angstrom": 2.86}, "Ni": {"number": 3.712, "median_distance_angstrom": 2.662}}, "Ni": {"Mo": {"number": 8.661, "median_distance_angstrom": 2.662}, "Ni": {"number": 2.933, "median_distance_angstrom": 2.494}}}, "notes_on_the_results": {"remarks": ["1 of the 6 melts showed Bragg peaks at first, and ended amorphous only when cooled again, faster.", "Cell 2 gave no elastic constants. An atom moved by over 0.15 Å under a strain of 1%, which doesn't count as elastic."]}, "run_times": ["tight r²SCAN relaxation in our DFT code, 6 runs (100 atoms): 36 to 254 s each on 16 vCPUs (AMD EPYC, Intel Xeon).", "r²SCAN relaxations in our DFT code at a strain of each sign, 31 runs (100 atoms): 58 to 239 s each on 16 vCPUs (AMD EPYC, Intel Xeon)."]}